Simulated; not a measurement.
{"formula": "Ba8Bi5I", "space_group": "I-4", "property": "Bader charges", "method": {"name": "r²SCAN+rVV10, with Bader's analysis of the density", "program": "our DFT code", "known_error": "In our tests on over 100 crystals, our DFT code's and VASP's mean charges of an element differed by 0.01 e in the median, and by about 0.3 e at most, in perchlorates, where our DFT code's match a calculation with all the electrons."}, "notes": ["A Bader charge is not an oxidation state: in a salt it's usually smaller, and in an alloy it also counts how the atoms share the space.", "Our own script averages the atoms' charges, and gives any maximum of the density on a bond between two like atoms of a non-metal or metalloid to those atoms.", "The values leave out spin–orbit coupling.", "The remaining notes are on the crystal's structure and ground state.", "The ground state's two gaps alone don't show whether spin–orbit coupling has inverted the bands.", "Without spin–orbit coupling, the gap in r²SCAN+rVV10 of a compound of Pb, Bi or Po can be far wider than the real one, as it is in PbTe and Bi₂Te₃.", "With spin–orbit coupling a gap in r²SCAN+rVV10 is usually too narrow, unless the bands are inverted, so it needn't be nearer the real one than the gap without."], "values": {"mean_charges_e": {"Ba": 1.25, "Bi": -1.82, "I": -0.88}, "mean_basin_volumes_Å3": {"Ba": 31.6, "Bi": 58.5, "I": 52.4}}, "structure": {"cell": {"a": 10.618, "c": 10.602}, "sites": [["Ba", "8g", 0.0729, 0.3159, 0.9358], ["Ba", "8g", 0.0759, 0.1683, 0.3032], ["Bi", "2a", 0, 0, 0], ["Bi", "8g", 0.1303, 0.2481, 0.6204], ["I", "2c", 0, 0.5, 0.25]], "relaxed_in": "r²SCAN+rVV10", "starting_structure": "a calculated one from the Alexandria database"}, "ground_state": {"method": "r²SCAN+rVV10", "program": "our DFT code", "energy_above_hull_meV_per_atom": 0, "magnetic_order": "none"}, "run_times": {"this_property": ["Our DFT code, r²SCAN+rVV10 single point with Bader charges (14 atoms, 4×4×4 k-mesh): 1.8 min on 4 vCPUs (Intel Xeon)."]}}